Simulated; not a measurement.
{"material": "amorphous Al₀.₉Hf₀.₁O₁.₁₃N₀.₂₈ on GaN", "family": "amorphous insulators on GaN and silicon carbide", "design": {"channel": "GaN", "host": "Al", "guest": "Hf", "share": 0.1, "nitrogen": 0.2}, "what": "one cell of amorphous Al₀.₉Hf₀.₁O₁.₁₃N₀.₂₈", "formula": "Al46Hf5N14O58", "method": "Quenched from the melt with the learned potential PET-MAD, which also gave the vibrations, and relaxed with its cell in r²SCAN (our DFT code). The gap with vibrations is from one snapshot, so its difference from the gap at rest is noisy. A gap is at Γ. It passes over one filled level for every 20 anions, and up to as many empty ones that are spread over fewer than ten atoms. Our DFT code is version 0.2.0, and VASP is version 6.6.1, in our patched build r10. PET-MAD gives forces in two ways, as the gradient of its energy and by a quicker direct prediction, which needn't agree with it. This cell was quenched with the gradient, and the glasses in the method's own check against measurements with the direct forces. The optical permittivity is from r²SCAN in VASP.", "check_against_measurements": {"summary": "Barriers for holes were compared with 18 photoemission values from three groups, mostly of simple oxides on GaN. A change of insulator within one group's values was 0.63 eV off, against 1.03 eV for predicting no change, but among the metal oxides alone it was hardly better than predicting no change. Barriers for electrons failed the same check (1.6 eV off, no better than no change), and oxynitrides, the interface's own dipole and the other properties are unchecked.", "properties": {"barrier for holes": {"bar": "missed, with an error in a change of 0.63 eV, where 0.5 was allowed and predicting no change gives 1.03", "least_change_taken_as_resolved": "0.65 eV"}}, "failed": {"barrier for electrons": "an error in a change of 1.63 eV, against a bar of 0.50 and 1.60 for predicting no change"}}, "known_limit": "Against 12 measured cases on GaN and SiC, ten of this method's conduction edges were within about 0.8 eV, as often high as low. MgO's was about 3 eV too low, and that of an oxide of Al and Ti 1.5 eV too high. So a change in the barrier for electrons between insulators was no better than predicting none.", "caveats": ["By our own rule, a cell is partly crystallised if its cations' strongest Bragg peak is over half a perfect crystal's. Glassy ones have 0.15 to 0.4 of it, and some lie between.", "The hybrid's gaps of these glasses can miss those of real films by about 2 eV either way. Silica's is 9.9 eV against a measured 8.9 (Afanas'ev and Stesmans, 2000), and MgO's barriers on GaN are 2.3 eV for holes and 0.1 for electrons, against a measured 1.2 and 2.8 (Supardan and colleagues, 2019)."], "quench_ps": 13.8, "partly_crystallised": false, "density_g_cm3": 3.76, "optical_permittivity_zz": 3.161, "gap_ev": {"r2scan": 3.711, "hse06": 4.583, "dielectric_dependent_pbe0": 5.908, "dielectric_dependent_pbe0_with_vibrations": 5.778}, "cations": {"Al": {"anions_around": 4.326, "median_bond_angstrom": 1.824}, "Hf": {"anions_around": 5.6, "median_bond_angstrom": 2.104}}, "largest_force_left_ev_angstrom": 0.024, "structure_from_learned_potential": {"lattice_angstrom": [[11.316, 0.0, 0.0], [0.0, 11.316, 0.0], [0.0, 0.0, 11.316]], "sites_fractional": [["O", 0.9829, 0.044, 0.5343], ["Hf", 0.2926, 0.3149, 0.6885], ["O", 0.5273, 0.8303, 0.8584], ["Al", 0.1438, 0.4781, 0.4894], ["Al", 0.5398, 0.4909, 0.7856], ["Al", 0.2406, 0.9196, 0.4029], ["Al", 0.7499, 0.3284, 0.6398], ["O", 0.6526, 0.0315, 0.675], ["N", 0.6003, 0.0807, 0.0981], ["O", 0.0609, 0.618, 0.5264], ["Al", 0.8789, 0.2587, 0.0663], ["Al", 0.3581, 0.8265, 0.1807], ["Al", 0.6875, 0.8501, 0.384], ["Al", 0.1624, 0.2538, 0.991], ["O", 0.4575, 0.0812, 0.8833], ["O", 0.9227, 0.0757, 0.771], ["Al", 0.9297, 0.7702, 0.8303], ["O", 0.3263, 0.8223, 0.4897], ["Al", 0.7757, 0.5652, 0.7264], ["O", 0.0049, 0.2561, 0.9708], ["O", 0.6293, 0.2816, 0.2702], ["Al", 0.0432, 0.259, 0.2756], ["Al", 0.6006, 0.9115, 0.1231], ["Hf", 0.124, 0.6884, 0.0356], ["Al", 0.1012, 0.4679, 0.1959], ["Al", 0.3789, 0.1627, 0.4295], ["Al", 0.4027, 0.5442, 0.3744], ["Al", 0.6054, 0.6631, 0.1942], ["O", 0.6574, 0.2394, 0.5346], ["O", 0.9346, 0.0154, 0.0075], ["O", 0.2955, 0.9077, 0.8654], ["O", 0.1957, 0.3486, 0.1223], ["Al", 0.7463, 0.052, 0.0191], ["O", 0.8258, 0.1431, 0.1671], ["O", 0.6471, 0.6108, 0.819], ["N", 0.8001, 0.4765, 0.3273], ["O", 0.2858, 0.1355, 0.7307], ["Al", 0.3405, 0.5921, 0.1383], ["O", 0.405, 0.5101, 0.0151], ["O", 0.7931, 0.1865, 0.9453], ["N", 0.7596, 0.6135, 0.5637], ["O", 0.5857, 0.3931, 0.9044], ["Al", 0.2006, 0.7127, 0.5125], ["Al", 0.8424, 0.7853, 0.0905], ["Al", 0.9074, 0.376, 0.4121], ["Al", 0.7608, 0.0895, 0.7781], ["O", 0.7836, 0.3842, 0.0274], ["Al", 0.9103, 0.0048, 0.1588], ["O", 0.7491, 0.0348, 0.4129], ["O", 0.1547, 0.9403, 0.6818], ["O", 0.9869, 0.797, 0.1604], ["O", 0.4464, 0.9124, 0.081], ["O", 0.5943, 0.7473, 0.0606], ["O", 0.9609, 0.9806, 0.303], ["Al", 0.296, 0.4757, 0.9], ["O", 0.5219, 0.101, 0.4078], ["Al", 0.2446, 0.0804, 0.1934], ["Al", 0.2909, 0.0138, 0.6365], ["Al", 0.1855, 0.8216, 0.7864], ["O", 0.2558, 0.3242, 0.8849], ["O", 0.7737, 0.6615, 0.1571], ["O", 0.4561, 0.2886, 0.0869], ["N", 0.7687, 0.9205, 0.1251], ["O", 0.2357, 0.7128, 0.6785], ["O", 0.6912, 0.9928, 0.8808], ["Al", 0.6486, 0.7411, 0.9103], ["O", 0.4317, 0.9474, 0.6669], ["O", 0.2758, 0.0524, 0.4845], ["O", 0.9046, 0.6422, 0.7473], ["N", 0.545, 0.4765, 0.4271], ["O", 0.9255, 0.2216, 0.3717], ["O", 0.8665, 0.3745, 0.5557], ["Al", 0.5294, 0.42, 0.0483], ["O", 0.5909, 0.9107, 0.2764], ["N", 0.3778, 0.4835, 0.7558], ["O", 0.1751, 0.5562, 0.9387], ["Al", 0.468, 0.1362, 0.0321], ["Al", 0.3381, 0.3201, 0.1888], ["O", 0.6446, 0.6927, 0.3462], ["O", 0.7118, 0.2328, 0.7562], ["Al", 0.3502, 0.6029, 0.6432], ["O", 0.4362, 0.677, 0.2423], ["O", 0.9579, 0.3475, 0.1734], ["N", 0.8571, 0.7721, 0.4045], ["O", 0.1143, 0.8189, 0.4201], ["Hf", 0.6501, 0.1137, 0.2676], ["Al", 0.4696, 0.8263, 0.5668], ["Al", 0.3984, 0.8305, 0.9556], ["O", 0.9262, 0.8511, 0.6889], ["Al", 0.5986, 0.5779, 0.548], ["Al", 0.2938, 0.0687, 0.8797], ["Al", 0.6417, 0.4264, 0.3076], ["Al", 0.9877, 0.8269, 0.3197], ["N", 0.2848, 0.5704, 0.4841], ["O", 0.1952, 0.5926, 0.1957], ["N", 0.2683, 0.9352, 0.2511], ["Al", 0.0026, 0.9861, 0.6673], ["Al", 0.9937, 0.1114, 0.9066], ["O", 0.1021, 0.1417, 0.1959], ["N", 0.072, 0.7875, 0.8931], ["Al", 0.903, 0.0747, 0.4149], ["N", 0.0733, 0.408, 0.3558], ["N", 0.3924, 0.2775, 0.5421], ["O", 0.3084, 0.1202, 0.0511], ["Hf", 0.8411, 0.4985, 0.1471], ["O", 0.8079, 0.7623, 0.9324], ["Al", 0.5469, 0.9797, 0.7897], ["Al", 0.5368, 0.34, 0.5278], ["O", 0.5998, 0.8899, 0.5071], ["O", 0.6078, 0.5017, 0.1642], ["O", 0.3733, 0.4585, 0.2458], ["Al", 0.628, 0.062, 0.5229], ["O", 0.16, 0.3844, 0.6119], ["O", 0.9977, 0.5598, 0.1084], ["Al", 0.7341, 0.3281, 0.8824], ["Al", 0.7783, 0.6257, 0.3942], ["Hf", 0.918, 0.7108, 0.574], ["O", 0.7952, 0.4233, 0.774], ["N", 0.3049, 0.7355, 0.0522], ["O", 0.6026, 0.4374, 0.6476], ["O", 0.3241, 0.1954, 0.2828], ["O", 0.1469, 0.1099, 0.9094], ["N", 0.4905, 0.6736, 0.6103]]}, "structure_after_r2scan": {"lattice_angstrom": [[11.147, 0.118, 0.089], [0.118, 11.452, -0.064], [0.089, -0.064, 11.271]], "sites_fractional": [["O", 0.9807, 0.0364, 0.5324], ["Hf", 0.2897, 0.3156, 0.6885], ["O", 0.5337, 0.8306, 0.8571], ["Al", 0.1429, 0.4787, 0.4897], ["Al", 0.542, 0.4886, 0.7819], ["Al", 0.2374, 0.9209, 0.4055], ["Al", 0.7467, 0.3268, 0.6384], ["O", 0.6543, 0.0305, 0.6694], ["N", 0.5983, 0.0771, 0.1078], ["O", 0.0579, 0.6195, 0.5243], ["Al", 0.8735, 0.2631, 0.0666], ["Al", 0.3569, 0.8255, 0.1827], ["Al", 0.6864, 0.8319, 0.3874], ["Al", 0.159, 0.2544, 0.9916], ["O", 0.4627, 0.0813, 0.8832], ["O", 0.9231, 0.0799, 0.7691], ["Al", 0.9305, 0.7687, 0.8341], ["O", 0.3252, 0.8225, 0.4883], ["Al", 0.7813, 0.5586, 0.7235], ["O", 0.9999, 0.2582, 0.9676], ["O", 0.6341, 0.2946, 0.2589], ["Al", 0.0483, 0.2632, 0.2659], ["Al", 0.6025, 0.9102, 0.1247], ["Hf", 0.1232, 0.6903, 0.0368], ["Al", 0.0974, 0.4731, 0.1971], ["Al", 0.3773, 0.1619, 0.4273], ["Al", 0.3993, 0.5431, 0.3724], ["Al", 0.5998, 0.6819, 0.2083], ["O", 0.656, 0.2356, 0.5302], ["O", 0.9292, 0.0209, 0.0029], ["O", 0.2982, 0.9088, 0.8693], ["O", 0.1902, 0.3476, 0.1253], ["Al", 0.7489, 0.0499, 0.0165], ["O", 0.8299, 0.1477, 0.1704], ["O", 0.6485, 0.6066, 0.8155], ["N", 0.8033, 0.4746, 0.3275], ["O", 0.2868, 0.1377, 0.7334], ["Al", 0.3398, 0.5923, 0.1392], ["O", 0.403, 0.5083, 0.0162], ["O", 0.7819, 0.1907, 0.9525], ["N", 0.767, 0.61, 0.5644], ["O", 0.5841, 0.3945, 0.9029], ["Al", 0.2001, 0.7134, 0.5132], ["Al", 0.8396, 0.7846, 0.0984], ["Al", 0.9108, 0.3736, 0.4108], ["Al", 0.7593, 0.0897, 0.7728], ["O", 0.7796, 0.3897, 0.0256], ["Al", 0.9151, 0.0087, 0.1565], ["O", 0.7514, 0.0419, 0.4062], ["O", 0.1558, 0.9434, 0.6847], ["O", 0.9882, 0.7946, 0.1618], ["O", 0.4475, 0.9091, 0.0831], ["O", 0.5934, 0.7374, 0.0565], ["O", 0.9655, 0.9806, 0.2996], ["Al", 0.2956, 0.4744, 0.9006], ["O", 0.5232, 0.0999, 0.3965], ["Al", 0.2451, 0.0802, 0.1913], ["Al", 0.2912, 0.0176, 0.6381], ["Al", 0.1882, 0.8254, 0.7883], ["O", 0.2541, 0.3254, 0.8868], ["O", 0.7722, 0.6698, 0.1795], ["O", 0.4592, 0.2909, 0.0855], ["N", 0.7706, 0.9252, 0.1281], ["O", 0.2342, 0.7155, 0.6785], ["O", 0.6949, 0.9947, 0.8776], ["Al", 0.6492, 0.7325, 0.9102], ["O", 0.4317, 0.9467, 0.6679], ["O", 0.2761, 0.0527, 0.4856], ["O", 0.9048, 0.6439, 0.7482], ["N", 0.5393, 0.4726, 0.4293], ["O", 0.9358, 0.221, 0.3697], ["O", 0.8657, 0.3681, 0.5536], ["Al", 0.5328, 0.4234, 0.0508], ["O", 0.5922, 0.8409, 0.262], ["N", 0.377, 0.4831, 0.7535], ["O", 0.1725, 0.5565, 0.94], ["Al", 0.4722, 0.14, 0.0317], ["Al", 0.3367, 0.32, 0.1883], ["O", 0.6402, 0.6708, 0.3765], ["O", 0.7116, 0.232, 0.7547], ["Al", 0.3513, 0.6031, 0.6428], ["O", 0.4292, 0.6725, 0.2499], ["O", 0.9529, 0.3516, 0.1723], ["N", 0.8535, 0.7733, 0.4046], ["O", 0.1118, 0.8193, 0.423], ["Hf", 0.6611, 0.1325, 0.2658], ["Al", 0.4677, 0.8263, 0.5659], ["Al", 0.4025, 0.8285, 0.9572], ["O", 0.9249, 0.8529, 0.6954], ["Al", 0.6021, 0.5904, 0.5291], ["Al", 0.2976, 0.0687, 0.8822], ["Al", 0.6406, 0.4355, 0.307], ["Al", 0.9871, 0.829, 0.3207], ["N", 0.2833, 0.5702, 0.4864], ["O", 0.192, 0.5943, 0.1966], ["N", 0.2656, 0.9375, 0.2525], ["Al", 0.0014, 0.9843, 0.6675], ["Al", 0.9938, 0.1147, 0.9042], ["O", 0.0995, 0.1414, 0.1836], ["N", 0.0733, 0.7905, 0.8958], ["Al", 0.9072, 0.0774, 0.4117], ["N", 0.0741, 0.4097, 0.354], ["N", 0.392, 0.2741, 0.5421], ["O", 0.3126, 0.1219, 0.0514], ["Hf", 0.8342, 0.5029, 0.1464], ["O", 0.8089, 0.7567, 0.9401], ["Al", 0.5502, 0.977, 0.7876], ["Al", 0.5354, 0.3415, 0.5285], ["O", 0.5955, 0.894, 0.4991], ["O", 0.6097, 0.511, 0.1657], ["O", 0.3705, 0.4565, 0.2452], ["Al", 0.6291, 0.0653, 0.5169], ["O", 0.156, 0.3848, 0.6117], ["O", 0.9926, 0.5628, 0.1097], ["Al", 0.7338, 0.328, 0.8811], ["Al", 0.791, 0.6212, 0.3941], ["Hf", 0.9157, 0.7146, 0.5772], ["O", 0.8002, 0.4193, 0.7739], ["N", 0.3064, 0.7346, 0.0536], ["O", 0.607, 0.4309, 0.6461], ["O", 0.319, 0.1969, 0.2823], ["O", 0.1481, 0.1108, 0.9131], ["N", 0.4912, 0.6756, 0.609]]}, "run_times": ["r²SCAN and HSE06 on the channel's crystal in our DFT code (4 atoms): 11 s on 16 vCPUs (Intel Xeon).", "melt and quench of the insulator on the channel with PET-MAD, 10 runs (306 atoms): 625 to 2,075 s each on 16 vCPUs (AMD EPYC, Intel Xeon).", "r²SCAN relaxation of the stack in our DFT code, 10 runs (396 atoms): 451 to 1,004 s each on 16 vCPUs (Intel Xeon).", "melt, quench and vibrations of the glass with PET-MAD, on its energy's gradient, 6 runs (123 atoms): 5,003 to 5,101 s each on 4 vCPUs (AMD EPYC).", "r²SCAN relaxation of the glass in our DFT code, 6 runs (123 atoms): 143 to 293 s each on 16 vCPUs (AMD EPYC).", "levels of the glass in our DFT code, once with HSE06 and twice with dielectric-dependent PBE0, 6 runs (123 atoms): 198 to 424 s each on 16 vCPUs (AMD EPYC, Intel Xeon)."]}